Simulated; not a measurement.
{"formula": "BN", "space_group": "P6_3/mmc", "property": "point defect", "of": {"defect": "O on N's site"}, "method": {"name": "HSE06 supercell at one k-point, with the atoms held where r²SCAN+rVV10 left them after a search in PBEsol, and corrected for its size", "program": "VASP 6.6.1, with our DFT code for the band gap and the permittivities, and pydefect 0.10.1 for the correction"}, "notes": ["Charges from +1 to −1 were calculated, in a supercell of 96 atoms whose images lie 10.0 Å apart. There, at one mean-value k-point, away from Γ, VASP relaxed eight defect structures with PBEsol, and then, with r²SCAN+rVV10, the best at each charge that the defect held. A relaxation stops, often at its first step in the second functional, once it is predicted to gain under 4 meV more in the first or 8 meV in the second, and that gain is counted. One that runs out of steps may have up to 50 meV left. The size correction (after Kumagai and Oba) uses a static permittivity of 3.0 to 6.3 by axis.", "Only the nearest neighbours are listed, so longer bonds may be left out.", "The remaining notes are on the crystal's structure and ground state.", "A crystal with this formula and space group has been made, but this one began from another, predicted structure, and needn't have the same arrangement of atoms.", "The gap in r²SCAN+rVV10 is typically 20 to 30% too narrow, by our tests."], "caution": "Some of these results are doubtful; see the notes after them.", "structure": {"cell": {"a": 2.5, "c": 6.587}, "sites": [["B", "2b", 0, 0, 0.25], ["N", "2c", "1/3", "2/3", 0.25]], "relaxed_in": "r²SCAN+rVV10", "starting_structure": "a calculated one from the Alexandria database"}, "values": {"host_band_gap_eV": 4.87, "stable_charges": [1, 0], "further_charges_may_be_stable": true, "transition_levels": [{"charges": "+1/0", "above_valence_band_eV": null, "below_conduction_band_eV": null}]}, "ground_state": {"method": "r²SCAN+rVV10", "program": "our DFT code", "energy_above_hull_meV_per_atom": 0, "magnetic_order": "none"}, "notes_on_the_results": {"notes": ["The perfect crystal gains by a distortion that a defect or a carrier set off in another calculation, so it is probably unstable at 0 K, and these numbers are for the undistorted form.", "VASP then ran HSE06 on two of the defect's structures and on the perfect cell, with the atoms held. Those are the states that were stable in r²SCAN or might become so, and the hybrid hasn't tested any other charge. The valence-band top is the perfect cell's highest level, moved by r²SCAN's step from its k-point to the true top, and the gap of 4.9 eV is HSE06's by our DFT code.", "As the Fermi level rises through the gap, the defect's charge goes from +1 to 0. (+1/0) isn't settled: at a charge of 0, the study in r²SCAN, with self-interaction taken out, traps its electron, and the hybrid binds it less than that study does, and by under 0.6 eV if at all, on a structure from that study. It isn't known whether the defect can turn negative.", "Counting from the valence-band top, the study from r²SCAN+rVV10's energies, in the same gap, has (+1/0) at 3.96 eV. That study's energy at a charge of 0 isn't plain r²SCAN's, whose self-interaction tends to spread a carrier. The trapped electron's energy is taken from its orbital, as calculated in the same structure without that carrier. Not all of that study's levels are settled.", "At a charge of +1, it has 3 B at 1.48 Å, where N had 3 B at 1.44 Å.", "With self-interaction taken out, the study in r²SCAN traps an electron 0.91 eV from the conduction-band bottom, at a charge of 0. Methods can differ by half an eV or more on such a carrier, even on one structure.", "These further numbers aren't settled. A state at a charge of 0 isn't counted, since a carrier is bound less than in r²SCAN with its self-interaction taken out. If it is counted, then by HSE06's own states, at +1 and 0, (+1/0) lies 0.48 eV below the conduction-band bottom.", "No starting structure put a second electron into the first one's distortion, so a state with two may lie lower than any here, which would deepen its level or add one.", "HSE06 often makes so wide a gap too narrow, by a few tenths of an eV or, in the widest, by over 2 eV, so levels may lie further from one edge or both than is given, and one just inside the true gap may be missed."], "on_the_method": {"known_error": "Twenty donors' levels were 0.13 eV from measured ones on average, but the eight deeper than 0.1 eV were 0.3 off and the worst 1.2."}}, "run_times": {"this_property": ["Our DFT code, r²SCAN single point, 2 runs (4 atoms): 3 s (324 k-points) and 4 s (1,350 k-points) on 4 vCPUs (AMD EPYC).", "Our DFT code, r²SCAN single point with band energies, 4 runs (4 atoms, 324 k-points): from 3 s (bands at 15 k-points) to 5 s (bands at 158 k-points) on 4 vCPUs (AMD EPYC), summing to 15 s.", "Our DFT code, HSE06 single point with band energies (4 atoms, 192 k-points, bands at 5 k-points): 9 s on 16 vCPUs (AMD EPYC).", "Our DFT code, r²SCAN single point with band energies (4 atoms, 720 k-points, bands at 4 k-points): 4 s on 4 vCPUs (AMD EPYC).", "Our DFT code, r²SCAN DFPT Γ-point phonons, permittivity and Born charges with their ground state (4 atoms, 324 k-points, further k-points of its own for the field's response): 11 s on 4 vCPUs (AMD EPYC).", "pydefect, finite-size charge corrections, 11 runs: 3 to 6 s each on 4 vCPUs (AMD EPYC), summing to 40 s.", "Its runs, timed or not, include those on the perfect crystal, and the semilocal search for the defect's structures."]}}